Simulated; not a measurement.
{"formula": "Rb3NaSi4", "space_group": "P2_1/c", "property": "electric field gradients and quadrupole couplings", "method": {"name": "r²SCAN", "program": "dft", "known_error": "In our tests on 74 crystals, 83 quadrupole couplings of various elements lay typically 10% from the measured ones, and within 25% four times in five, though small ones can be far off."}, "notes": ["The gradients are for atoms at rest. Vzz is the tensor's principal value of largest size. A coupling is the size of eQVzz/h, for the isotope's tabulated quadrupole moment Q (Stone, IAEA, INDC(NDS)-0833, 2021). A site's number counts its element's sites in the structure's order.", "The remaining notes are on the crystal's structure and ground state.", "The gap in r²SCAN is typically 20 to 30% too narrow, by our tests."], "values": {"sites": {"Rb1": {"Vzz_1e21_V_per_m2": -4.33, "asymmetry": 0.32, "isotope": "87Rb", "quadrupole_coupling_size_MHz": 14.0, "highest_NQR_line_MHz": 7.11}, "Rb2": {"Vzz_1e21_V_per_m2": 2.69, "asymmetry": 0.31, "isotope": "87Rb", "quadrupole_coupling_size_MHz": 8.68, "highest_NQR_line_MHz": 4.41}, "Rb3": {"Vzz_1e21_V_per_m2": -5.14, "asymmetry": 0.43, "isotope": "87Rb", "quadrupole_coupling_size_MHz": 16.6, "highest_NQR_line_MHz": 8.55}, "Na": {"Vzz_1e21_V_per_m2": 1.41, "asymmetry": 0.73, "Vzz_axis": "at 70° to its shortest bond (to Si)", "isotope": "23Na", "quadrupole_coupling_size_MHz": 3.54, "highest_NQR_line_MHz": 1.92}, "Si1": {"Vzz_1e21_V_per_m2": -1.29, "asymmetry": 0.17}, "Si2": {"Vzz_1e21_V_per_m2": 0.91, "asymmetry": 0.8}, "Si3": {"Vzz_1e21_V_per_m2": 1.07, "asymmetry": 0.69}, "Si4": {"Vzz_1e21_V_per_m2": -1.37, "asymmetry": 0.59}}}, "structure": {"cell": {"a": 6.861, "b": 14.451, "c": 11.845, "beta": 114.56}, "sites": [["Rb", "4e", 0.134, 0.1423, 0.0697], ["Rb", "4e", 0.2785, 0.1148, 0.4718], ["Rb", "4e", 0.278, 0.5217, 0.2395], ["Na", "4e", 0.4256, 0.7184, 0.63], ["Si", "4e", 0.0809, 0.1912, 0.7628], ["Si", "4e", 0.1578, 0.6312, 0.9364], ["Si", "4e", 0.212, 0.5914, 0.7546], ["Si", "4e", 0.2762, 0.7498, 0.836]], "relaxed_in": "r²SCAN", "starting_structure": "a guess, made by putting other elements into another crystal's structure, and relaxing or resizing it with learned potentials"}, "ground_state": {"method": "r²SCAN", "program": "dft", "energy_above_hull_meV_per_atom": 0, "magnetic_order": "none"}, "run_times": {"this_property": ["r²SCAN single point with electric field gradients (32 atoms, 40 k-points): 23 s on 16 vCPUs (Intel Xeon)."]}}